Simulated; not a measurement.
{"series": "Ir(cyclo[CCH2CH2CHCHCH2CH2CH])(EtCp)* (EtCp is ethylcyclopentadienyl, C7H9), on the clean faces of conductors", "what_changes": "the face", "about": "These values are gathered from the members' own records, and the series may have further members that aren't given here. A pair of members is compared in the methods that have both. The methods disagree on it if two put it in opposite orders, each by more than any stated margin, and it's otherwise too close to tell if one is within that margin. Signs are counted likewise. A percentage is null where the mean size is within the margin. Agreement between methods doesn't show that they're right.", "quantities": [{"quantity": "the energy of Ir(solid) + 15 CH4(g) → Ir(cyclo[CCH2CH2CHCHCH2CH2CH])(EtCp)* + 20 H2(g), in eV", "methods_and_checks": ["Plane-wave PAW DFT. rev-vdW-DF2 made the structures and vibrations, from starts that learned potentials proposed, and r²SCAN+rVV10, optB88-vdW and RPBE are single points on those structures. optB88-vdW is close kin to rev-vdW-DF2, so their agreement shows little, and RPBE has no dispersion, so it binds large fragments too weakly. A star marks what is adsorbed. Each fragment is alone in its cell on a clean face, where a film that grows is crowded and rough. Energies are electronic, with no zero-point energy unless they say so. Against 9 binding energies of H, O and small molecules on Ru, Rh and Ir, derived from measurements, the mean absolute error was 0.33 eV (29% of the mean size) in rev-vdW-DF2, 0.49 (43%) in r²SCAN+rVV10, 0.33 (29%) in optB88-vdW and 0.29 (25%) in RPBE. In rev-vdW-DF2, all of them were too strong. RPBE's error is mostly that of NH₃ and two alkanes, which it binds too weakly or not at all. In rev-vdW-DF2, 7 differences between them of over 0.2 eV (0.61 on average) were 25% off, and 100% had the right sign. So rev-vdW-DF2 missed our pass mark (0.2 eV and 25%, with differences under 50% off and 85% right in sign). Trends between faces are barely tested. No measured case had a halogen, a precursor or a large ligand, or was on Mo or a compound. In all 26 whole reactions that were checked against tabulated enthalpies (of metal halides, carbonyls and RuO₄), all four methods put the way from the gaseous precursor to the film too far uphill, by a mean 1.6 to 1.9 eV a molecule (47% to 57% of the mean size). Their spread doesn't show this error, and how it's shared among the steps is unknown."], "members": [{"member": "Ir(100)", "note": "It has a ring that lies on the slab, and holds its Ir by only one carbon, so it's well on the way to splitting.", "rev-vdW-DF2": 10.73, "r²SCAN+rVV10": 11.84, "optB88-vdW": 10.88, "RPBE": 16.58}, {"member": "Ir(111)", "note": "It has a ring that lies on the slab, and holds its Ir by only one carbon, so it's well on the way to splitting.", "rev-vdW-DF2": 11.96, "r²SCAN+rVV10": 13.24, "optB88-vdW": 11.99, "RPBE": 17.4}, {"member": "Ir(211)", "note": "It has a ring that lies on the slab, and holds its Ir by only one carbon, so it's well on the way to splitting.", "rev-vdW-DF2": 10.29, "r²SCAN+rVV10": 11.32, "optB88-vdW": 10.55, "RPBE": 15.92}, {"member": "IrSi(011)", "rev-vdW-DF2": 13.62, "r²SCAN+rVV10": 14.95, "optB88-vdW": 13.67, "RPBE": 18.36}], "agreement": {"margin": 0.05, "all methods but RPBE": {"on_each_member's_sign": {"agree": 4, "disagree": 0}, "on_each_pair's_order": {"agree": 6, "disagree": 0}}, "all methods": {"on_each_member's_sign": {"agree": 4, "disagree": 0}, "on_each_pair's_order": {"agree": 6, "disagree": 0}}, "r²SCAN+rVV10 against rev-vdW-DF2": {"on_each_member's_sign": {"agree": 4, "disagree": 0}, "on_each_pair's_order": {"agree": 6, "disagree": 0}, "mean_difference": 1.19, "mean_absolute_difference_as_percent_of_the_mean_size": 10.2, "mean_absolute_difference_in_changes_between_members_as_percent_of_their_mean_size": 9.5}, "optB88-vdW against rev-vdW-DF2": {"on_each_member's_sign": {"agree": 4, "disagree": 0}, "on_each_pair's_order": {"agree": 6, "disagree": 0}, "mean_difference": 0.123, "mean_absolute_difference_as_percent_of_the_mean_size": 1.1, "mean_absolute_difference_in_changes_between_members_as_percent_of_their_mean_size": 7.0}, "RPBE against rev-vdW-DF2": {"on_each_member's_sign": {"agree": 4, "disagree": 0}, "on_each_pair's_order": {"agree": 6, "disagree": 0}, "mean_difference": 5.41, "mean_absolute_difference_as_percent_of_the_mean_size": 46.5, "mean_absolute_difference_in_changes_between_members_as_percent_of_their_mean_size": 31.4}}}]}